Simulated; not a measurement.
{"formula": "NbS", "space_group": "P6_3/mmc", "property": "electric field gradients and quadrupole couplings", "method": {"name": "r²SCAN", "program": "dft", "known_error": "In our tests on 74 crystals, 83 quadrupole couplings of various elements lay typically 10% from the measured ones, and within 25% four times in five, though small ones can be far off."}, "notes": ["The gradients are for atoms at rest. Vzz is the tensor's principal value of largest size. A coupling is the size of eQVzz/h, for the isotope's tabulated quadrupole moment Q (Stone, IAEA, INDC(NDS)-0833, 2021)."], "caution": "Some of these results are doubtful; see the notes after them.", "values": {"sites": {"Nb": {"Vzz_1e21_V_per_m2": -0.16, "asymmetry": 0.0, "Vzz_axis": "along c", "isotope": "93Nb", "quadrupole_coupling_size_MHz": 1.24, "highest_NQR_line_MHz": 0.207}, "S": {"Vzz_1e21_V_per_m2": 2.33, "asymmetry": 0.0, "isotope": "33S", "quadrupole_coupling_size_MHz": 3.91, "highest_NQR_line_MHz": 1.95}}}, "structure": {"cell": {"a": 3.299, "c": 6.624}, "sites": [["Nb", "2a", 0, 0, 0], ["S", "2c", "1/3", "2/3", 0.25]], "relaxed_in": "r²SCAN", "starting_structure": "a measured one from the Crystallography Open Database"}, "ground_state": {"method": "r²SCAN", "program": "dft", "energy_above_hull_meV_per_atom": 77, "magnetic_order": "none"}, "notes_on_the_results": {"notes": ["At Nb, a coarser mesh of k-points changes the gradient by 13%.", "By Löwdin's projections, Nb's d orbitals hold 4.44 electrons, and dxy + dx²−y² − (dxz + dyz)/2 − dz² is +0.16, with z along the axis of Vzz. These counts move charge from anions to cations, so they compare only between sites with like neighbours, and to about 0.03 electron. A positive imbalance makes Vzz more positive, but uneven p orbitals, which aren't counted, often outweigh it.", "At S, a coarser mesh of k-points may change the gradient by up to a quarter, or by 0.04 × 10²¹ V/m² where it is small."]}, "run_times": {"this_property": ["r²SCAN single point with electric field gradients (4 atoms, 19,652 k-points): 6 s on 16 vCPUs (AMD EPYC).", "r²SCAN single point with electric field gradients (4 atoms, 8,125 k-points): 6 s on 4 vCPUs (AMD EPYC).", "r²SCAN single point (4 atoms, 4,000 k-points): 5 s on 4 vCPUs (AMD EPYC).", "Together these used 2.3 vCPU-minutes."]}}